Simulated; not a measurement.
{"step": "Al(acac)Cl2* → AlCl2* + acac*", "abbreviations": {"acac": "acetylacetonate, C5H7O2"}, "face": "IrAl(110)", "about": "Part of a network of reactions for the thermal atomic layer deposition of IrAl on itself. The slab was cut from the crystal at rev-vdW-DF2's lattice (a = 3.006 Å), and is 6.5 Å thick, with its lowest 50% of atoms held and Al and Ir outermost. In rev-vdW-DF2 it had the lowest surface energy, by only 1 to 3%, of 8 endings of 5 low-index faces that aren't polar, each in its smallest cell, at chemical potentials midway between those of the film's equilibria with its two neighbouring solids. In rev-vdW-DF2's tests of this slab with Cl, CO and an adatom, a finer k-mesh than the energies' moved an energy of adsorption by up to 0.04 eV (2.2%), a wider cell (where the site was the same) by 0.02 eV (1.0%), and more held layers by 0.08 eV (4.1%), where the percentages are of those energies' mean size.", "method": "Plane-wave PAW DFT in our DFT code. rev-vdW-DF2 made the structures and vibrations, from starts that learned potentials proposed, and r²SCAN+rVV10, optB88-vdW and RPBE are single points on those structures. optB88-vdW is close kin to rev-vdW-DF2, so their agreement shows little, and RPBE has no dispersion, so it binds large fragments too weakly. A star marks what is adsorbed. Each fragment is alone in its cell on a clean face, where a film that grows is crowded and rough. Energies are electronic, with no zero-point energy unless they say so. The slab is Al56Ir56, with its lowest 56 atoms held, in a cell of 1.79 nm² by 25 Å, with a dipole correction. Its k-mesh is 2×2 shifted for structures and 2×2 shifted for energies, which are extrapolated from a Gaussian smearing of 0.2 eV. Each energy had a search for lower electronic states. rev-vdW-DF2's also tested for a magnet, and the other methods have spin only where it found one. Wavenumbers are with the slab held still, so by the reduced mass the stretch of a bond to one of its atoms is too low, by up to about half where that atom is much the lighter. Reactants and products are each at their lowest found, and apart, from runs that aren't among those timed here. Free molecules and solids were relaxed in rev-vdW-DF2 too, in cells and meshes of their own, and each method has one cutoff for them and the slab. Atoms count as bonded within 1.22 times the sum of their covalent radii plus 0.1 Å, and hollows of different stacking aren't told apart.", "search": "The learned potential PET-MAD began 32 scans, and refined the lowest, which it also tried at 24 other places. Another learned potential climbed from 32 copies of the lowest tops. DFT tried 3 of the lowest paths, and a lower one may exist. Moves between sites and conformers are taken to be faster than the step. One calculator jumped between all these structures, which is the likely cause of any warning on its trajectory's energy.", "known_errors": ["Against 15 barriers of small molecules on Ru, Rh, Ir and NiAl, derived from measurements (three are those of functionals that match molecular beams, one of them RPBE), the mean absolute error was 0.41 eV (46% of the mean size) in rev-vdW-DF2, 0.50 (55%) in r²SCAN+rVV10, 0.35 (39%) in optB88-vdW and 0.16 (18%) in RPBE. On average rev-vdW-DF2 put the 7 from the gas 0.56 eV (77%) too low, the 5 splittings on the surface 0.29 eV (31%) too low and the 3 recombinations 0.28 eV (22%) too high. In rev-vdW-DF2, 29 differences between them of over 0.2 eV (0.87 on average) were 58% off, and 86% had the right sign. So rev-vdW-DF2 missed our pass mark (0.2 eV and 25%, with differences under 50% off and 85% right in sign). RPBE met it. Trends between faces are barely tested. No measured case had a halogen, a precursor or a large ligand, or was on Mo or a silicide.", "In all 26 whole reactions that were checked against tabulated enthalpies (of metal halides, carbonyls and RuO₄), all four methods put the way from the gaseous precursor to the film too far uphill, by a mean 1.6 to 1.9 eV a molecule (47% to 57% of the mean size). Their spread doesn't show this error, and how it's shared among the steps is unknown.", "A random 162 steps were searched again on PET-MAD alone, about three times as hard and from another seed. In rev-vdW-DF2 its top was over 0.1 eV lower (about 14% of a typical barrier) in 24, and that much higher in 11. Only 10 of the lower ones were converged saddles that lead to the products, and those were at most 0.5 eV lower.", "As a test of the program alone, VASP made r²SCAN+rVV10 single points on the same structures for 1099 steps of smaller fragments without spin. Its barriers differed from our DFT code's by a mean 0.004 eV (0.6% of their mean size), and by at most 0.03."], "outcome": "The top is a saddle that was converged on DFT's forces, with a negative curvature along its mode. DFT relaxations from its two sides gave the structures before and after it. Those could stop at 0.05 eV/Å, so either may be a shelf and no true minimum.", "top_above_the_reactants_eV": {"rev-vdW-DF2": 0.97, "r²SCAN+rVV10": 1.04, "optB88-vdW": 1.01, "RPBE": 0.4, "range": "0.64 eV, 75% of their mean size (0.07 eV without RPBE)"}, "top_above_the_free_molecule_eV": {"rev-vdW-DF2": -0.84, "r²SCAN+rVV10": -1.11, "optB88-vdW": -0.78, "RPBE": 0.93, "range": "2.04 eV, 223% of their mean size (0.33 eV without RPBE)", "signs": "differ, but only by RPBE's"}, "reaction_energy_eV": {"rev-vdW-DF2": 0.51, "r²SCAN+rVV10": 0.64, "optB88-vdW": 0.58, "RPBE": 0.14, "range": "0.50 eV, 107% of their mean size (0.13 eV without RPBE)", "signs": "agree"}, "rates": {"about": "By transition-state theory, at kT/h over the highest in free energy of the top and the two sides, with no tunnelling, diffusion or count of equivalent paths. Where two fragments meet, a constant is per site, and is to be multiplied by both coverages. The adsorbate's atoms vibrate harmonically on a rigid slab, with imaginary modes and those under 50 cm⁻¹ raised to that, which understates the entropy of what is loosely bound.", "°C": [200, 300, 400], "forward": {"rev-vdW-DF2_zero_point_change_to_the_top_eV": -0.05, "rev-vdW-DF2_prefactor_over_the_top_at_300_°C_per_s": "2.8e+14", "log10_rate_constant_per_s": {"rev-vdW-DF2": [4.5, 6.3, 7.6], "r²SCAN+rVV10": [3.7, 5.7, 7.1], "optB88-vdW": [4.1, 6.0, 7.3], "RPBE": [10.5, 11.3, 11.9], "range": [6.8, 5.6, 4.8], "range_without_RPBE": [0.8, 0.6, 0.5]}}, "backward": {"rev-vdW-DF2_zero_point_change_to_the_top_eV": 0.0, "rev-vdW-DF2_prefactor_over_the_top_at_300_°C_per_s": "9.0e+12", "log10_rate_constant_per_s": {"rev-vdW-DF2": [8.1, 8.9, 9.6], "r²SCAN+rVV10": [8.7, 9.4, 10.0], "optB88-vdW": [8.4, 9.2, 9.8], "RPBE": [10.2, 10.7, 11.0], "range": [2.1, 1.8, 1.4], "range_without_RPBE": [0.6, 0.5, 0.4]}}, "from_the_gas": {"about": "Of an ideal gas that is trapped at every collision, and then either leaves or takes this step, on 15 sites a nm².", "collisions_per_site_and_s_at_10_Pa": [5800.0, 5200.0, 4800.0], "log10_chance_per_collision": {"rev-vdW-DF2": [0.0, 0.0, -0.2], "r²SCAN+rVV10": [0.0, 0.0, 0.0], "optB88-vdW": [0.0, -0.1, -0.5], "RPBE": [-16.3, -14.4, -13.1], "range": [16.3, 14.4, 13.1], "range_without_RPBE": [0.0, 0.1, 0.5]}}}, "in_rev-vdW-DF2": {"apart": {"Al(acac)Cl2*": "Al to 1 Al; C to 1 Ir (×3); O to 1 Al (×2); Cl to 1 Ir", "AlCl2*": "Al to 2 Al and 2 Ir; Cl to 1 Al", "acac*": "C to 1 Ir (×2); O to 1 Al and 1 Ir; O to 1 Al"}, "along_the_path": {"before": {"eV_against_the_top_on_the_structures_mesh": -0.42, "parting_Al1–O7_Å": 1.88, "bonded": "Al to 2 Al and 1 Ir; C to 1 Ir (×2); O to 1 Al; O to 1 Ir; Cl to 1 Al"}, "top": {"eV_against_the_top_on_the_structures_mesh": 0.0, "parting_Al1–O7_Å": 3.19, "bonded": "Al to 1 Al and 1 Ir; C to 1 Ir (×2); O to 1 Al; O to 1 Ir; Cl to 1 Al"}, "after": {"eV_against_the_top_on_the_structures_mesh": -0.2, "parting_Al1–O7_Å": 4.13, "bonded": "Al to 2 Al and 2 Ir; C to 1 Ir (×2); O to 1 Al; O to 1 Ir; Cl to 1 Al"}}, "at_the_top": {"bonds_to_the_slab_Å": {"Al1–Ir(s)": [2.38], "Al1–Al(s)": [3.05], "C6–Ir(s)": [2.27], "O7–Al(s)": [1.82], "C8–Ir(s)": [2.2], "O15–Ir(s)": [2.15], "Cl16–Al(s)": [2.77]}, "own_bonds_Å": {"C2–C6": 1.52, "C6–O7": 1.36, "C6–C8": 1.48, "C8–C10": 1.47, "C10–C11": 1.5, "C10–O15": 1.25, "Al1–Cl16": 2.19, "Al1–Cl17": 2.12}, "bader_charge_e": -0.44, "bader_charges_e": {"Al1": 2.14, "C2": 0.01, "C6": 0.51, "O7": -1.3, "C8": -0.15, "C10": 0.84, "C11": 0.01, "O15": -1.08, "Cl16": -0.82, "Cl17": -0.81}, "work_function_eV": {"clean": 5.18, "with_it": 4.84}, "d_band_centre_of_the_bonded_atoms_when_clean_eV": -1.7, "largest_move_of_a_slab_atom_Å": 0.23, "wavenumbers_cm-1": "17i 40 55 66 90 99 105 117 122 135 141 182 198 231 239 268 283 337 380 434 446 521 529 574 608 654 794 885 943 971 983 991 1005 1126 1188 1195 1322 1341 1347 1402 1404 1414 1434 1544 2907 2940 2955 2998 3021 3029 3061", "structure_Å": "Al1 0.00 0.00 2.13; C2 5.25 0.49 2.77; H3 5.00 1.51 2.44; H4 4.89 0.42 3.82; H5 6.34 0.35 2.75; C6 4.51 -0.56 1.97; O7 3.17 -0.34 1.93; C8 5.03 -1.94 2.07; H9 5.98 -1.99 2.61; C10 4.06 -2.92 2.56; C11 4.22 -3.40 3.97; H12 5.25 -3.78 4.13; H13 4.07 -2.56 4.66; H14 3.49 -4.19 4.20; O15 3.06 -3.32 1.92; Cl16 0.13 -2.08 2.81; Cl17 -0.38 1.29 3.77; Al(s) 0.28 -2.22 0.05; Ir(s) 0.26 0.43 -0.19; Ir(s) 5.21 -1.34 -0.04; Al(s) 2.63 -0.41 0.19; Ir(s) 2.74 -3.02 -0.19"}}, "notes": ["Whatever has over nine atoms other than H is in a wider cell than the rest. Each energy is taken against its own cell's clean slab.", "In RPBE the reactant lies above the free molecule at this structure, so that method's rates here mean little.", "No barrier was sought between the gas and its adsorbed state."], "run_times": ["a search for a fragment's poses with the learned potential PET-MAD (129 atoms): 1,115 s on 16 vCPUs (Intel Xeon).", "a search for a step's saddles with the learned potential PET-MAD (129 atoms): 2,329 s on 16 vCPUs (AMD EPYC).", "rev-vdW-DF2 search for a saddle and its ends in our DFT code, with the learned potential PET-MAD choosing the steps (129 atoms): 1,326 s on 16 vCPUs (AMD EPYC).", "rev-vdW-DF2 relaxation of a slab in our DFT code (112 atoms): 81 s on 16 vCPUs (AMD EPYC).", "rev-vdW-DF2 single point on a slab in our DFT code, with a search for lower electronic states, 3 runs (112 to 129 atoms): 57 to 603 s each on 16 vCPUs (AMD EPYC, Intel Xeon).", "r²SCAN+rVV10 single point on a slab in our DFT code, with a search for lower electronic states, 2 runs (112 to 129 atoms): 187 to 245 s each on 16 vCPUs (AMD EPYC).", "optB88-vdW single point on a slab in our DFT code, with a search for lower electronic states, 2 runs (112 to 129 atoms): 65 to 75 s each on 16 vCPUs (AMD EPYC).", "RPBE single point on a slab in our DFT code, with a search for lower electronic states, 2 runs (112 to 129 atoms): 50 to 55 s each on 16 vCPUs (AMD EPYC).", "searches for saddles and their ends with a learned potential, and not DFT (129 atoms): 10 s on one shared H100.", "rev-vdW-DF2 force constants of an adsorbate by finite differences in our DFT code, 3 runs (129 atoms): 978 to 3,433 s each on 16 vCPUs (AMD EPYC, Intel Xeon)."]}